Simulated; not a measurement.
{"formula": "AsP3", "space_group": "Pm", "property": "one free layer's structure and bands, and the energy to peel it off the crystal", "method": {"name": "r²SCAN+rVV10, with HSE06 for the gap that is marked so", "program": "dft", "known_error": "In our tests its exfoliation energies lay within the wide scatter of measurements for three crystals and 35% under the one measurement for a fourth, the gaps of 11 monolayers were on average a fifth narrower than tunnelling spectra give on a substrate (which itself narrows them), and the ionisation energies of three dichalcogenides were within 0.15 eV of the usual values on a substrate, so that with the narrow gaps their affinities came out 0.4 to 0.6 eV too large, while wide-gap BN's ionisation energy was 1.5 eV too small. Those tests were all without HSE06."}, "notes": ["A layer's two faces differ, and the crystal's layers all point one way, so the free layer's energy includes that of the field across it, which the crystal lacks.", "The layer is polar, so its ionisation energies and affinities are for its lower face and then its upper one, by the heights in its structure.", "The layer's values leave out spin–orbit coupling.", "The layer was relaxed with about 14 Å of vacuum between its images, keeping its symmetry, and wasn't tested for distortions or unstable vibrations. Its cell is converged to about 0.3% by its stress, with any steps made between relaxations in fixed cells.", "The space group and the ground state are the bulk crystal's, as are the sizes of the errors in the later notes, though their warnings about the method hold for the layer too."], "caution": "Some of these results are doubtful; see the notes after them.", "values": {"exfoliation_energy_meV_per_Å2": 22.8, "exfoliation_energy_meV_per_atom": 88, "exfoliation_energy_from_a_better_stacking_meV_per_Å2": 25.7, "layer_band_gap_eV": 1.03, "layer_gap_is_direct": true, "layer_valence_top_at": "Γ", "layer_conduction_bottom_at": "Γ", "layer_band_gap_hse06_eV": 1.5, "layer_ionisation_energy_eV": [4.97, 5.27], "layer_electron_affinity_eV": [3.94, 4.25], "layer_step_in_vacuum_level_eV": 0.3, "layer_magnetic_order": "none", "layer_thickness_between_outermost_nuclei_Å": 2.22, "layer_strain_when_freed_percent": {"least": -0.4, "greatest": 2.0}, "layer_spacing_in_the_crystal_Å": 5.51, "shortest_contact_between_layers_Å": 3.32}, "structure": {"free_layer": {"layer_group_in_its_standard_setting": "pm11", "cell": {"a": 3.368, "b": 4.635, "gamma": 90.0}, "columns": ["element", "x", "y", "height_Å"], "atoms": [["As", 0.0, 0.0922, -1.112], ["P", 0.5, 0.4352, -1.004], ["P", 0.5, 0.5925, 1.102], ["P", 0.0, 0.908, 1.112]], "relaxed_in": "r²SCAN+rVV10"}, "bulk_crystal": {"cell": {"a": 4.544, "b": 3.38, "c": 5.698, "beta": 104.7}, "sites": [["As", "1a", 0, 0, 0], ["P", "1a", 0.0514, 0, 0.5908], ["P", "1b", 0.3761, 0.5, 0.5952], ["P", "1b", 0.6432, 0.5, 0.9822]], "relaxed_in": "r²SCAN+rVV10", "starting_structure": "a calculated one from the Alexandria database"}}, "ground_state": {"method": "r²SCAN+rVV10", "program": "dft", "energy_above_hull_meV_per_atom": 40, "magnetic_order": "none"}, "notes_on_the_results": {"notes": ["By an estimate from runs of rigid layers, the crystal would gain 2.9 meV/Å² by sliding its layers to another stacking.", "Where the edges lie is less sure than the gap, since other valleys may come close.", "In HSE06, by the DFT code, at the same positions and without spin–orbit coupling or a dipole correction, the layer's gap is 1.50 eV, direct or nearly so. The crystal's gap in HSE06 is 0.40 eV.", "The shortest contact between the crystal's layers is As–P, which may be partly a chemical bond, unlike those in the van der Waals crystals of our tests.", "The remaining notes are on the crystal's structure and ground state.", "In r²SCAN+rVV10, a gap as narrow as this crystal's is often half the real one, or less."]}, "run_times": {"this_property": ["r²SCAN+rVV10 single point, 5 runs (4 atoms, 2,304 k-points): 6 to 21 s each on 16 vCPUs, summing to 61 s.", "r²SCAN+rVV10 single point, 2 runs (4 atoms, cell with vacuum): 5 s (35 k-points) and 25 s (192 k-points) on 4 vCPUs.", "r²SCAN+rVV10 relaxation in a fixed cell, 4 runs (4 atoms, 192 k-points, cell with vacuum): from 6 s (5 steps) to 13 s (6 steps) on 16 vCPUs, summing to 35 s.", "r²SCAN+rVV10 single point with band energies, 2 runs (4 atoms, 35 k-points, cell with vacuum): 7 s (bands at 84 k-points) and 7 s (bands at 11 k-points) on 4 vCPUs.", "HSE06 single point with band energies, 3 runs (4 atoms): from 8 s (180 k-points, bands at 4 k-points) to 17 s (70 k-points, bands at 4 k-points) on 16 vCPUs, summing to 34 s.", "Together these used 38 vCPU-minutes."]}}